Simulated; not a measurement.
{"formula": "MgIn2GeO6", "space_group": "R3", "property": "piezoelectric response", "method": {"name": "r²SCAN, from the Berry phases and stresses of strained cells, the Born charges and the vibrations at Γ, at 0 K", "program": "dft", "known_error": "In our tests of r²SCAN on three crystals like wurtzite, d₃₃ was 2 to 20% from the measured one, and a soft crystal's coefficients, or those whose electrons' and atoms' parts largely cancel, can be much further off."}, "notes": ["The coefficients are the independent ones of one domain, in Voigt's notation, with x along a and y in the plane of a and b. e is for a held strain, and d for a free crystal. Both change sign in the inverted crystal.", "The remaining notes are on the crystal's structure and ground state.", "The gap in r²SCAN is typically 20 to 30% too narrow, by our tests."], "caution": "Some of these results are doubtful; see the notes after them.", "values": {"largest_longitudinal_e_C_per_m2": 1.72, "largest_longitudinal_d_pC_per_N": 7.3, "largest_shear_d_pC_per_N": 6.1, "size_of_hydrostatic_d_pC_per_N": 7.3, "largest_longitudinal_g_mV_m_per_N": 53.3, "largest_thickness_coupling_k2_percent": 9.2, "largest_shear_thickness_coupling_k2_percent": 2.9, "largest_clamped_film_e31f_C_per_m2": 0.4, "largest_harvesting_figure_GPa": 1.5, "e_C_per_m2": {"e11": -0.22, "e14": 0.08, "e15": -0.27, "e22": 0.02, "e31": -0.64, "e33": -1.72}, "d_pC_per_N": {"d11": -1.2, "d14": 1.4, "d15": -3.3, "d22": -0.2, "d31": 0.0, "d33": -7.3}, "elastic_constants_GPa": {"C11": 326, "C12": 143, "C13": 86.8, "C33": 236, "C44": 80.2, "C14": 13.2, "C15": 5.7}}, "structure": {"cell": {"a": 5.249, "c": 13.837}, "sites": [["Mg", "3a", 0, 0, 0], ["In", "3a", 0, 0, 0.2176], ["In", "3a", 0, 0, 0.721], ["Ge", "3a", 0, 0, 0.5081], ["O", "9b", 0.0279, 0.7296, 0.5987], ["O", "9b", 0.0505, 0.3363, 0.1054]], "relaxed_in": "r²SCAN", "starting_structure": "a calculated one from the Alexandria database"}, "ground_state": {"method": "r²SCAN", "program": "dft", "energy_above_hull_meV_per_atom": 42, "magnetic_order": "none"}, "notes_on_the_results": {"notes": ["The longitudinal e is largest in size along c, at −1.72 C/m². Of that, +0.10 comes from the electrons with the atoms held, and −1.82 from the atoms' shifts, to which the vibration at 206 cm⁻¹ (50% In, 26% O and 16% Ge, by kinetic energy) gives −1.42.", "A plate's most nearly longitudinal thickness vibration has a coupling k² of up to 9.2%, with the plate's normal along c. Along it, the static permittivity with the cell held is 14.0, and the stiffness against stretching is 236 GPa. A shear thickness vibration's k² is up to 2.9%, with the normal along (x, y, z) = (0.44, 0.64, 0.63). Its motion is along (x, y, z) = (−0.31, −0.45, 0.84), with an e of 0.55 C/m² in size and a stiffness at zero field of 93.5 GPa. The static permittivity along that normal is 12.1.", "In a film that its substrate holds in the plane, the transverse coefficient e₃₁,f, which is the charge on its faces for a stretch in the plane, is up to 0.40 C/m² in size, with the film's normal along (x, y, z) = (0.31, 0.79, 0.53). With that normal, e₃₁,f is −0.40 C/m² for a stretch along (x, y, z) = (0.42, −0.61, 0.67), against −0.17 for one across that. Of the −0.40, −0.05 comes from the electrons with the atoms held, and −0.35 from the atoms' shifts, to which the vibration at 206 cm⁻¹ (50% In, 26% O and 16% Ge, by kinetic energy) gives −0.30. The harvesting figure e₃₁,f²/ε is up to 1.5 GPa, with the normal along (x, y, z) = (0.37, 0.81, 0.47), where the film's relative permittivity is 11.9.", "In size, the largest longitudinal d is 7.3 pC/N, along c. The largest voltage coefficient g of a plate with electrodes on its faces, which is d over the free crystal's permittivity, both along its normal, is 53.3 mV m/N, along c. The largest shear coefficient of any cut is 6.1 pC/N in size, with the field along (x, y, z) = (0.43, 0.58, 0.69), and the shear in a plane that contains the field. The hydrostatic coefficient, which is the polarisation that an equal pressure on all sides gives, is 7.3 pC/N in size. For a field along the polar axis, in whichever sense gives the larger result, the least of the three principal strain coefficients is 0.0 pC/N. That is no further from zero than its error of 0.8 pC/N, so its sign isn't settled."]}, "run_times": {"this_property": ["r²SCAN DFPT Γ-point phonons, permittivity and Born charges with their ground state (10 atoms, 5×5×5 k-mesh, further k-points of its own for the field's response): 40 s on 16 vCPUs (Intel Xeon).", "r²SCAN single point with Berry-phase polarisation, 5 runs (10 atoms, 5×5×5 k-mesh): 13 to 27 s each on 4 vCPUs (Intel Xeon), summing to 1.8 min.", "Together these used 18 vCPU-minutes."]}}